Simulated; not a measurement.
{"formula": "NaCr(CO3)(SO4)", "space_group": "P2_1", "property": "electric field gradients and quadrupole couplings", "method": {"name": "r²SCAN+U (U = 1 eV on Cr)", "program": "dft", "known_error": "In our tests on 74 crystals, none a known magnet or with a U, 83 quadrupole couplings lay typically 10% from the measured ones, but small ones can be far off, and in four salts with nearly degenerate d orbitals Fe's Mössbauer splittings were mostly 1.6 to 3 times too large."}, "notes": ["The gradients are for atoms at rest. Vzz is the tensor's principal value of largest size. A coupling is the size of eQVzz/h, for the isotope's tabulated quadrupole moment Q (Stone, IAEA, INDC(NDS)-0833, 2021). A site's number counts its element's sites in the structure's order.", "The gradients are those of the magnetic state, whose order, uneven filling of the orbitals or slight distortion can give a site a gradient or an asymmetry that the structure's symmetry forbids. Where it makes a site's atoms differ, the largest is given. An NQR line leaves out the hyperfine field of that order, which would split it.", "The remaining notes are on the crystal's structure and ground state.", "In our tests on oxides, the gap in r²SCAN with a U missed measured ones by 0.5 eV on average, and was about as often too wide as too narrow.", "r²SCAN+U can choose the wrong magnetic order, or give one to a crystal that really has none."], "caution": "Some of these results are doubtful; see the notes after them.", "values": {"sites": {"Na": {"Vzz_1e21_V_per_m2": 1.26, "asymmetry": 0.89, "Vzz_axis": "at 80° to its shortest bond (to O)", "isotope": "23Na", "quadrupole_coupling_size_MHz": 3.16, "highest_NQR_line_MHz": 1.78}, "Cr": {"Vzz_1e21_V_per_m2": -2.75, "asymmetry": 0.5, "isotope": "53Cr", "quadrupole_coupling_size_MHz": 9.97, "highest_NQR_line_MHz": 5.19}, "C": {"Vzz_1e21_V_per_m2": 2.71, "asymmetry": 0.59}, "S": {"Vzz_1e21_V_per_m2": 0.94, "asymmetry": 0.09, "isotope": "33S", "quadrupole_coupling_size_MHz": 1.57, "highest_NQR_line_MHz": 0.786}, "O1": {"Vzz_1e21_V_per_m2": 14.3, "asymmetry": 0.03, "isotope": "17O", "quadrupole_coupling_size_MHz": 8.88, "highest_NQR_line_MHz": 2.66}, "O2": {"Vzz_1e21_V_per_m2": 9.94, "asymmetry": 0.34, "isotope": "17O", "quadrupole_coupling_size_MHz": 6.15, "highest_NQR_line_MHz": 1.81}, "O3": {"Vzz_1e21_V_per_m2": 14.4, "asymmetry": 0.26, "isotope": "17O", "quadrupole_coupling_size_MHz": 8.93, "highest_NQR_line_MHz": 2.64}, "O4": {"Vzz_1e21_V_per_m2": 14.6, "asymmetry": 0.24, "isotope": "17O", "quadrupole_coupling_size_MHz": 9.04, "highest_NQR_line_MHz": 2.68}, "O5": {"Vzz_1e21_V_per_m2": 14.1, "asymmetry": 0.15, "isotope": "17O", "quadrupole_coupling_size_MHz": 8.73, "highest_NQR_line_MHz": 2.61}, "O6": {"Vzz_1e21_V_per_m2": 9.88, "asymmetry": 0.24, "isotope": "17O", "quadrupole_coupling_size_MHz": 6.11, "highest_NQR_line_MHz": 1.81}, "O7": {"Vzz_1e21_V_per_m2": -10.7, "asymmetry": 0.8, "isotope": "17O", "quadrupole_coupling_size_MHz": 6.63, "highest_NQR_line_MHz": 1.81}}}, "structure": {"cell": {"a": 4.878, "b": 6.294, "c": 9.047, "beta": 92.25}, "sites": [["Na", "2a", 0.0269, 0, 0.3972], ["Cr", "2a", 0.254, 0.6009, 0.1646], ["C", "2a", 0.4179, 0.5922, 0.4152], ["S", "2a", 0.2873, 0.103, 0.0768], ["O", "2a", 0.1167, 0.1043, 0.9408], ["O", "2a", 0.1533, 0.6113, 0.3748], ["O", "2a", 0.2298, 0.2854, 0.1733], ["O", "2a", 0.2291, 0.9162, 0.1701], ["O", "2a", 0.4212, 0.6012, 0.9633], ["O", "2a", 0.43, 0.0958, 0.6998], ["O", "2a", 0.4988, 0.5706, 0.5451]], "relaxed_in": "r²SCAN+U (U = 1 eV on Cr)", "starting_structure": "a calculated one from the Alexandria database"}, "ground_state": {"method": "r²SCAN+U", "program": "dft", "energy_above_hull_meV_per_atom": 66, "magnetic_order": "antiferromagnetic"}, "notes_on_the_results": {"notes": ["Where the asymmetry is near 1, Vzz's sign and axis say little."]}, "run_times": {"this_property": ["r²SCAN+U single point with electric field gradients (44 atoms, 64 k-points, spin-polarised): 1.8 min on 16 vCPUs (Intel Xeon)."]}}